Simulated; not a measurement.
{"formula": "Ba2Pd4Zn3Ga", "space_group": "P-4m2", "property": "electric field gradients and quadrupole couplings", "method": {"name": "r²SCAN", "program": "dft", "known_error": "In our tests on 74 crystals, 83 quadrupole couplings of various elements lay typically 10% from the measured ones, and within 25% four times in five, though small ones can be far off."}, "caution": "Some of these results are doubtful; see the notes after them.", "values": {"sites": null}, "structure": {"cell": {"a": 4.499, "c": 10.393}, "sites": [["Ba", "2g", 0, 0.5, 0.2425], ["Pd", "1a", 0, 0, 0], ["Pd", "1b", 0.5, 0.5, 0], ["Pd", "2g", 0, 0.5, 0.6196], ["Zn", "1c", 0.5, 0.5, 0.5], ["Zn", "2g", 0, 0.5, 0.8769], ["Ga", "1d", 0, 0, 0.5]], "relaxed_in": "r²SCAN", "starting_structure": "a calculated one from the Alexandria database"}, "ground_state": {"method": "r²SCAN", "program": "dft", "energy_above_hull_meV_per_atom": 49, "magnetic_order": "none"}, "notes_on_the_results": {"notes": ["The gradients are for atoms at rest. Vzz is the tensor's principal value of largest size, in 10²¹ V/m², and η its asymmetry. C_Q is the size of eQVzz/h, for ⁶⁹Ga, which has spin 3/2 and Q = +171 mb (Stone, IAEA, INDC(NDS)-0833, 2021). A site's number counts its element's sites in the structure's order. None is given as a value, since a gradient at Ga didn't settle.", "The gradient at Ga didn't settle, since its Vzz of about −0.06 changes by 0.10 on a coarser mesh of k-points.", "Vzz at other sites: Ba −2.39 (with η = 0.92, so of unsure sign), Pd1 +8.36, Pd2 +7.88, Pd3 −4.62, Zn1 +2.89, Zn2 −3.89.", "At another element's site that isn't called unsure, a coarser mesh of k-points may change the gradient by up to a quarter, or by 0.04 × 10²¹ V/m² where it is small."]}, "run_times": {"this_property": ["r²SCAN single point with electric field gradients (10 atoms, 1,960 k-points): 31 s on 16 vCPUs (AMD EPYC).", "r²SCAN single point with electric field gradients (10 atoms, 864 k-points): 65 s on 4 vCPUs (AMD EPYC).", "Together these used 13 vCPU-minutes."]}}